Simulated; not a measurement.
{"formula": "KLiTcCl6", "space_group": "P-31c", "property": "refractive index and optical absorption", "method": {"name": "r²SCAN+rVV10 by independent particles, moved to HSE06's gap, without excitons, local fields, phonons or spin–orbit coupling", "program": "dft", "known_error": "We have no test on magnets, and in our tests on 54 other crystals with direct gaps over 1.2 eV, it missed the refractive index measured below the gap by 3% on average."}, "notes": ["In a magnet one shift for all transitions is crude, and those within an ion's own shell, which colour many such crystals, are missing.", "The onsets share the error of HSE06's gap. In our one test on a magnet of a 4d or 5d metal HSE06's gap was about 2 eV wider than the measured one, and in 44 magnetic insulators of 3d metals it missed by 0.7 eV on average.", "The remaining notes are on the crystal's structure and ground state.", "Without a U, the gap in r²SCAN+rVV10 of a compound with moments on an open d shell can be several times too narrow.", "r²SCAN+rVV10 can choose the wrong magnetic order, or give one to a crystal that really has none."], "caution": "Some of these results are doubtful; see the notes after them.", "values": {"refractive_index_at_long_wavelengths": 1.83, "electronic_permittivity": 3.36, "refractive_index_at_589_nm": 1.89, "refractive_index_at_589_nm_by_polarisation": {"across c": 1.9, "along c": 1.88}, "birefringence_at_long_wavelengths": 0.021, "birefringence_at_589_nm": 0.03, "abbe_number": 17, "onset_of_direct_absorption_at_1_per_μm_eV": 3.4, "onset_above_band_gap_eV": 0.08, "onset_of_direct_absorption_at_10_per_μm_eV": 3.53, "direct_absorption_at_589_nm_per_μm": 0, "efficiency_of_an_ideal_solar_cell_0.5_μm_thick_by_direct_absorption_percent": 1.3}, "structure": {"cell": {"a": 6.355, "c": 13.505}, "sites": [["K", "2b", 0, 0, 0], ["Li", "2c", "1/3", "2/3", 0.25], ["Tc", "2d", "2/3", "1/3", 0.25], ["Cl", "12i", 0.0196, 0.375, 0.6488]], "relaxed_in": "r²SCAN+rVV10", "starting_structure": "a calculated one from the Alexandria database"}, "ground_state": {"method": "r²SCAN+rVV10", "program": "dft", "energy_above_hull_meV_per_atom": 40, "magnetic_order": "antiferromagnetic"}, "notes_on_the_results": {"notes": ["Every transition is moved up by 1.17 eV, which makes the least direct gap 3.33 eV, as in HSE06. That is also its band gap, to within 0.02 eV.", "The transition across r²SCAN+rVV10's least direct gap is forbidden or nearly so: its Kane energy 2|p|²/m is under 0.01 eV. The first transition at that point whose mean Kane energy is 1 eV or more lies 2.41 eV higher.", "The polarisations' onsets lie close together: their spread, from where one reaches 1 per μm to where all do, is 0.05 eV.", "Up to 10 eV, the mean ε₂, smoothed by 0.1 eV, has 6 peaks, of which the lowest in energy and the most prominent are 0.62 at 3.5 eV, 4.0 at 4.7 eV, 3.8 at 7.0 eV and 3.6 at 7.6 eV.", "The order of its spins splits polarisations that the given structure makes alike, so the spread of the onsets is unsure, and the birefringence may owe something to that order."]}, "run_times": {"this_property": ["HSE06 single point with band energies (36 atoms, 6 k-points, bands at 8 k-points, spin-polarised): 3.1 min on 32 vCPUs (Intel Xeon).", "r²SCAN+rVV10 single point with independent-particle optics (36 atoms, 54 k-points, 327 bands, k·p interpolation between the k-points, spin-polarised): 6.3 min on 16 vCPUs (Intel Xeon).", "r²SCAN+rVV10 single point with independent-particle optics (36 atoms, 54 k-points, 1 k-point for the optics, 84 empty bands, spin-polarised): 60 s on 16 vCPUs (AMD EPYC).", "Together these used 3.6 vCPU-hours."]}}